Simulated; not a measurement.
{"property": "capture of carriers at a defect's level", "host": "rock-salt MgO", "formula": "MgO", "space_group": "Fm-3m", "defect": "P on a site of O", "symbol": "P_O", "level": "(+3/+2)", "series": ["Capture at the levels of P_O in rock-salt MgO", "Capture at the (+3/+2) level of P_O in rock-salt MgO, alone and with a neighbouring defect", "Capture at the (+3/+2) level of defects on a site of O in rock-salt MgO", "Capture at the (+3/+2) level of P on an anion's site, in several hosts"], "method": "Every value is calculated by DFT, and not measured, in our plane-wave PAW DFT code. Each is under its method's name: the screened hybrid HSE06; DD-r²SCAN, which is r²SCAN with a share of 1/ε∞ = 0.333 of unscreened exact exchange; the middle-range hybrid HISS; or plain r²SCAN, whose gap is too narrow. The cell has 160 sites, on r²SCAN's lattice, with one mean-value k-point and smooth cutoffs centred on 510 eV (HSE06 and HISS) and 540 eV (DD-r²SCAN and r²SCAN). Each charge's start came from a search of many sites, shapes and spins in r²SCAN and HSE06. HSE06 relaxed those starts. To find two states that a downhill path joins, one charge's structure is then given the other charge and relaxed. Each method relaxed both states at those spins, and followed each along the line through the minima, with closed shells kept unpolarised. Lower electronic states were searched for at both minima's structures, and not at the other points. The points take a looser SCF tolerance than the default, which moved a test's energy by under 0.2 meV. Where the carrier leaves its orbital on the defect, the difference of the two curves is extended as a straight line. Levels have Kumagai and Oba's correction (Phys. Rev. B 89, 195205), and count from that method's own band edges. The ions beyond the cell are added, as a second vibration that a point charge displaces, to the relaxation energies, Huang–Rhys factors, light, barriers and cross-sections. Cross-sections follow Alkauskas, Yan and Van de Walle (Phys. Rev. B 90, 075202), on each method's anharmonic curves. All take HSE06's electron–phonon coupling with the bands within 26 meV of the edge, uncorrected for the cell's charge, and a point charge's Sommerfeld factor at HSE06's harmonic mean mass. That analysis is by our own code. There is no spin–orbit coupling, dispersion term, vibrational entropy or narrowing of the gap by vibrations.", "lab_check": {"result": "This kind missed most of the marks that were set before it was compared with measurements. Only its levels passed. The figures are HSE06's, mostly for Si, Ge and GaN, and no gate oxide or silicon nitride was checked.", "levels": "Passed in HSE06 and DD-r²SCAN, and missed in the other two. 55 of 57 were found, and missed by 0.13 eV on average (10% of the gap), and by up to 0.67. DD-r²SCAN's missed by 0.13, HISS's by 0.18 and r²SCAN's by 0.28. Differences within a host missed by 0.14 eV, which is 90% of their mean size, though those over 0.2 eV had the right sign in 93% of pairs. The only three in oxides (Ga₂O₃ and ZnO) were all about 0.4 eV too shallow (34 to 71% of their depth). HSE06's gaps of GaN and AlN are 8% too narrow, and the other hybrids' 5 to 16% too wide. Oxides' gaps may be further off.", "relaxation_energies": "Missed. 20 were too large by 0.17 eV on average (53% of the measured mean), as an offset and not a factor, and the other hybrids' were larger still. In GaN about 0.07 eV of that comes from how the measured ones are defined. Changes within a host were good to 28%, and those over 0.1 eV had the right sign in 96% of pairs. Ten phonon energies were 37% too low, largely as they leave out the ions beyond the cell.", "light": "Missed. All 16 energies were too low, by 0.45 eV on average (17%; DD-r²SCAN's missed by 12% and HISS's by 11%) and by up to 1.3 in ZnO, though changes over 0.2 eV within a host all had the right sign. Ten widths in GaN were within 11% on average, but their order was unreliable.", "cross_sections": "Missed badly. 30 of 44 got a value. The 16 that release under three times their relaxation energy were off by a median factor of 10, and by up to 10⁵. The other 14 were off by a median factor of about 6,000, and by up to 10¹⁰ or more, nearly all too low, as were all 7 at attractive centres.", "barriers": "Missed. The cross-sections' own had a value for only 11, which missed by 0.02 eV on average, or as much as their size. Of the 16 classical barriers on the curves, 8 were under 0.1 eV, and the rest were 0.12 to 2.3 eV. So a high barrier or a small cross-section here doesn't show that the real capture is slow."}, "known_error": "A random sample, of 69 levels of 25 defects, was repeated in HSE06 in a cell about twice as large, at one k-point. In gaps over 2 eV the levels moved by 0.3% of the gap on average, the relaxation energies by 1.5% of their mean and the barriers by 5% of theirs. In narrower gaps those were 1.3%, 7% and 27%, the last mostly in a few cases. Cross-sections typically moved under twofold, but at worst by over 10⁵ (in Ge). By the later, fuller set of those repeats, about one in nine distances between the minima, and one in seven Huang–Rhys factors, moved by 10% or more. Searching 26 crossings in all coordinates changed their barriers by about 20% of their mean, and lowered 5 by over 0.1 eV. In a small cell, VASP's HSE06 repeated 172 sums of the two relaxation energies to 0.3% of their mean in the wider gaps, and to 0.5% in the narrower. In one more it ended in another electronic state, and was 55% higher. A barrier that rests on an extended curve is rough. Searching 47 defects again, with three times the random moves, found a state that was over 0.1 eV lower at 5 of their 154 stable charges (3%), all in oxides.", "definitions": "Q is the mass-weighted distance along the straight line from the higher charge's minimum (x = 0) to the lower's (x = 1). A charge's relaxation energy is its energy at the other's structure above its own minimum. Its phonon energy is from the cell's curvature along Q about that minimum, and its Huang–Rhys factor counts the phonons in its relaxation. A barrier on the curves is the least classical energy at which the two states meet, with the carrier at its band's edge. Tunnelling or a crossing off the line can make a real activation energy far lower, and a repulsive centre's field adds to it. Marcus's is (released − λ)²/4λ, for the mean relaxation energy λ, where the two are within twofold. A capture is inverted if it releases more than the final charge's relaxation energy. Light's energies are vertical ones, between the level and that band's edge. They're given where they lie in the gap and both charges keep the carrier on the defect, and don't show that it glows. A width is at half height, for a Gaussian. It takes one vibration along the line for all those in the cell, and so is narrower than they would give wherever soft and stiff ones both take part. A cross-section is for direct capture by many phonons alone, into one final structure, and is the coefficient over √(3kT/m), with the density-of-states mass. It leaves out capture through excited or hydrogen-like states, other vibrations, Auger capture and light, so a real one can be far larger. The carrier is taken to be in its band, though many oxides trap holes by themselves. A host's atom between the sites, with an empty site beside it, has sometimes just swung aside by about 1 Å, with its bonds whole. A small v is a vacancy.", "notes_with_values_in_HSE06_unless_they_name_another_method": ["Some of these results are doubtful; see the notes after them."], "band_gap_eV": {"HSE06": 6.54, "DD-r²SCAN": 8.62, "HISS": 7.81, "r²SCAN": 5.69}, "level_above_valence_band_eV": {"HSE06": 2.48, "DD-r²SCAN": 3.59, "HISS": 3.18, "r²SCAN": 1.45}, "distance_between_the_minima_u½Å": {"HSE06": 8.99, "DD-r²SCAN": 9.15, "HISS": 9.06, "r²SCAN": 8.92}, "longest_move_of_an_atom_Å": {"HSE06": 1.13, "DD-r²SCAN": 1.16, "HISS": 1.14, "r²SCAN": 1.13}, "part_of_each_relaxation_energy_from_ions_beyond_the_cell_eV": 0.42, "states": [{"charge": 3, "net_spin_μB": 0, "structure_in_HSE06": "One P lies between the sites, with 2 O at 1.68 Å and 3 Mg at 2.21 to 2.44 Å. One Mg lies between the sites, with 4 O at 1.87 to 2.27 Å, 1 P at 2.21 Å and 3 Mg at 2.38 to 2.39 Å. A 6-fold site of O is empty, 1.53 Å from the P and 2.96 Å from the Mg. A 6-fold site of Mg is empty, 1.01 Å from the P and 1.21 Å from the Mg. The two empty sites are 2.10 Å apart. Those two atoms are 2.21 Å apart.", "relaxation_energy_eV": {"HSE06": 2.94, "DD-r²SCAN": 3.37, "HISS": 3.39, "r²SCAN": 2.42}, "phonon_energy_meV": {"HSE06": 41, "DD-r²SCAN": 43, "HISS": 43, "r²SCAN": 40}, "Huang_Rhys_factor": {"HSE06": 66.0, "DD-r²SCAN": 74.0, "HISS": 73.0, "r²SCAN": 55.0}}, {"charge": 2, "net_spin_μB": 1, "structure_in_HSE06": "One P lies 0.48 Å from a 6-fold site of O, with 1 O at 1.74 Å and 4 Mg at 2.24 to 2.41 Å. Of the host's other atoms, these have drawn apart: Mg–O from 2.10 to 2.85 Å and O–Mg from 2.10 to 2.86 Å.", "relaxation_energy_eV": {"HSE06": 2.91, "DD-r²SCAN": 3.08, "HISS": 3.09, "r²SCAN": 3.03}, "phonon_energy_meV": {"HSE06": 31, "DD-r²SCAN": 32, "HISS": 32, "r²SCAN": 31}, "Huang_Rhys_factor": {"HSE06": 85.0, "DD-r²SCAN": 89.0, "HISS": 89.0, "r²SCAN": 89.0}}], "electron_capture": {"reaction": "P_O(+3) + e⁻ → P_O(+2)", "centre": "attractive", "energy_released_eV": {"HSE06": 4.06, "DD-r²SCAN": 5.03, "HISS": 4.63, "r²SCAN": 4.24}, "barrier_rests_on_an_extended_curve_in": "HSE06, DD-r²SCAN, HISS and r²SCAN", "barrier_on_the_curves_eV": {"HSE06": 0.26, "DD-r²SCAN": 0.83, "HISS": 0.47, "r²SCAN": 0.29}, "Marcus's_barrier_eV": {"HSE06": 0.11, "DD-r²SCAN": 0.25, "HISS": 0.15, "r²SCAN": 0.21}, "emitted_light_eV": {"HSE06": 1.15, "DD-r²SCAN": 1.95, "HISS": 1.53, "r²SCAN": 1.21}, "absorbed_light_that_frees_the_carrier_eV": {"DD-r²SCAN": 8.4}, "doubts_on_the_cross_section": "An attractive centre often captures much faster through its hydrogen-like states.", "direct_multiphonon_cross_section_at_300_K_cm²": {"HSE06": 2.4e-16, "DD-r²SCAN": 2.3e-20, "HISS": 6.1e-18, "r²SCAN": 1.4e-16}, "its_range_among_the_hybrids_in_decades": 4.0, "in_HSE06": {"coupling_eV_per_u½Å": 0.005, "coupling_taken_at": "P_O(+2)", "Sommerfeld_factor_at_300_K": 30.0, "coefficient_at_300_K_cm³_per_s": 4.7e-09, "cross_section_cm²": {"150 K": 2.7e-16, "450 K": 3.3e-16}, "its_activation_energy_near_300_K_eV": 0.01}}, "hole_capture": {"reaction": "P_O(+2) + h⁺ → P_O(+3)", "centre": "repulsive", "energy_released_eV": {"HSE06": 2.48, "DD-r²SCAN": 3.59, "HISS": 3.18, "r²SCAN": 1.45}, "barrier_on_the_curves_eV": {"HSE06": 0.1, "DD-r²SCAN": 0.02, "HISS": 0.02, "r²SCAN": 0.45}, "Marcus's_barrier_eV": {"HSE06": 0.02, "DD-r²SCAN": 0.01, "HISS": 0.0, "r²SCAN": 0.15}, "emitted_light_eV": {"DD-r²SCAN": 0.22}, "absorbed_light_that_frees_the_carrier_eV": {"HSE06": 5.39, "DD-r²SCAN": 6.67, "HISS": 6.28, "r²SCAN": 4.49}, "doubts_on_the_cross_section": "In HSE06 and r²SCAN the curves cross close to the minimum at which the coupling was taken, where a coupling that is linear in the move vanishes, so the cross-section may be off tenfold or more, mostly by being too small. A point charge overstates the repulsion of so heavy or weakly screened a carrier.", "direct_multiphonon_cross_section_at_300_K_cm²": {"HSE06": 1.1e-22, "r²SCAN": "under 1e-24"}, "in_HSE06": {"coupling_eV_per_u½Å": 0.015, "coupling_taken_at": "P_O(+2)", "Sommerfeld_factor_at_300_K": 5.8e-06, "coefficient_at_300_K_cm³_per_s": 8.6e-16, "cross_section_cm²": {"150 K": "under 1e-24", "450 K": 1.3e-21}, "its_activation_energy_near_300_K_eV": 0.17}}, "agreement_between_methods": {"the_level_lies": {"in the gap's lower half": "HSE06, DD-r²SCAN, HISS and r²SCAN"}, "the_lower_barrier_on_the_curves_is": {"the hole's": "HSE06, DD-r²SCAN and HISS", "the electron's": "r²SCAN"}, "the_electron's_capture_is": {"inverted": "HSE06, DD-r²SCAN, HISS and r²SCAN"}, "the_hole's_capture_is": {"not inverted": "HSE06, HISS and r²SCAN", "inverted": "DD-r²SCAN"}, "range_of_λ_among_the_hybrids_as_percent_of_its_mean": 10}, "atoms_in_HSE06": {"orbital_that_takes_the_carrier": "By Löwdin's projections at x = 0.5 and one k-point, which can make like atoms differ, it has 55% on P1 (mostly p) and 18% on O1 (mostly p), and 1% on the half of the atoms that is furthest from the defect.", "bonds_and_near_distances_that_change_most_Å_from_+3_to_+2": ["O1–P1 1.675 → 2.825", "O6–Mg1 2.269 → 3.283", "O2–Mg1 3.000 → 2.070", "O1–Mg1 2.996 → 2.175", "Mg3–P1 3.102 → 2.410", "O2–Mg8 2.277 → 2.860"], "columns": "atom | place at x = 0, in Å from the defect's middle | move to x = 1, in Å | moments at x = 0 and 1, in μB | Bader charges likewise", "nearest_atoms": ["P1 | -0.20 -0.55 0.54 | -1.01 0.16 -0.49 | 0.00 0.52 | 0.62 -0.31", "Mg1 | 1.22 0.66 -0.65 | -0.28 -0.42 0.72 | 0.00 0.01 | 1.66 1.71", "O1 | 0.38 -0.22 2.08 | 0.21 0.22 0.12 | 0.00 0.04 | -1.65 -1.70", "O2 | 0.38 -2.09 0.22 | -0.36 0.47 -0.17 | 0.00 0.05 | -1.65 -1.59", "O3 | 2.79 -0.06 0.06 | -0.01 0.01 0.00 | 0.00 0.00 | -1.71 -1.73", "O4 | 0.56 2.26 0.05 | 0.09 -0.10 0.01 | 0.00 0.00 | -1.71 -1.74", "O5 | 0.56 -0.05 -2.26 | 0.02 0.04 0.18 | 0.00 0.05 | -1.71 -1.70", "Mg2 | -3.80 -0.06 0.06 | 0.01 -0.06 -0.02 | 0.00 0.01 | 1.73 1.73", "O6 | 2.55 1.96 -1.95 | 0.13 0.10 -0.09 | 0.00 0.00 | -1.73 -1.73", "Mg3 | -1.52 -0.05 -2.22 | -0.06 0.03 -0.08 | 0.00 0.06 | 1.73 1.72", "Mg4 | -1.53 2.22 0.05 | 0.05 -0.03 0.00 | 0.00 0.01 | 1.73 1.73", "Mg5 | -1.74 -0.11 2.38 | 0.16 0.10 0.03 | 0.00 0.06 | 1.72 1.72", "Mg6 | -1.74 -2.39 0.11 | -0.10 -0.15 -0.07 | 0.00 0.01 | 1.72 1.71", "Mg7 | 0.47 2.25 -2.25 | 0.11 -0.17 0.17 | 0.00 0.00 | 1.72 1.74", "O7 | -1.60 -2.24 2.24 | 0.02 0.06 -0.05 | 0.00 0.05 | -1.71 -1.70", "O8 | -1.53 -2.11 -1.97 | -0.05 -0.08 -0.12 | 0.00 0.04 | -1.73 -1.70", "Mg8 | 0.53 -4.35 0.07 | 0.01 -0.07 -0.02 | 0.00 0.00 | 1.74 1.73"]}, "curves_in_HSE06": {"columns": "x | Q in u½Å | the cell's energy in eV above its own minimum, of P_O(+3) | of P_O(+2). Brackets mark a point that the curve leaves out, as one charge's electrons are changing their state there or before it, and a dash one that wasn't obtained.", "points": ["-0.33 | -2.96 | 2.619 | (5.624)", "-0.25 | -2.26 | 1.425 | (4.330)", "-0.17 | -1.57 | 0.628 | (3.422)", "-0.10 | -0.94 | 0.206 | (2.890)", "0.00 | 0.00 | 0.000 | (2.488)", "0.10 | 0.90 | 0.139 | 2.171", "0.20 | 1.80 | 0.469 | 1.854", "0.30 | 2.70 | 0.881 | 1.591", "0.40 | 3.60 | 1.293 | 1.341", "0.50 | 4.49 | 1.653 | 1.081", "0.60 | 5.39 | 1.935 | 0.807", "0.70 | 6.29 | 2.137 | 0.530", "0.80 | 7.19 | 2.276 | 0.274", "0.90 | 8.09 | 2.385 | 0.080", "1.00 | 8.99 | 2.518 | 0.000", "1.14 | 10.23 | 2.912 | 0.205", "1.23 | 11.05 | 3.413 | 0.628", "1.33 | 11.96 | 4.262 | 1.423", "1.43 | 12.88 | 5.482 | 2.622"]}, "repeats": {"HSE06_in_78_sites_at_one_k_point": {"level_above_valence_band_eV": 2.45, "distance_u½Å": 8.88, "relaxation_energies_eV": [2.96, 2.87], "barriers_eV": {"hole": 0.1}}, "HSE06_in_350_sites_at_one_k_point": {"level_above_valence_band_eV": 2.51, "distance_u½Å": 9.03, "relaxation_energies_eV": [2.93, 2.92], "barriers_eV": {"hole": 0.1}, "cross_sections_at_300_K_cm²": {"electron": 1.3e-16, "hole": 1.6e-22}}}, "host_crystal": {"primitive_cell_Å": ["2.1019 -2.1019 0.0000", "-2.1019 0.0000 -2.1019", "2.1019 2.1019 0.0000"], "supercell_matrix": [[1, 4, 5], [-1, -2, 3], [3, -2, -1]], "nearest_image_Å": 12.6, "means_over_directions_in_r²SCAN": {"optical_permittivity": 3.01, "static_permittivity": 9.8, "mean_longitudinal_optical_phonon_meV": 89}, "masses_of_one_band_and_valley_in_HSE06": {"electron": {"density_of_states": 0.36, "harmonic_mean": 0.36}, "hole": {"density_of_states": 2.3, "harmonic_mean": 0.86}}}, "notes_on_the_results": {"notes_with_values_in_HSE06_unless_they_name_another_method": ["In P_O(+3), P has left its site.", "At the other charge's structure P_O(+3) has a lower electronic state than the one whose values are given: by 0.42 eV in HSE06 (net spin 2 μB), 0.67 eV in DD-r²SCAN (net spin 2 μB), 0.57 eV in HISS (net spin 2 μB) and 0.34 eV in r²SCAN (net spin 2 μB).", "P_O(+2) is never the lowest charge (a negative U), by at least 0.36 eV: +3 and +1 are equal at 2.10 eV from the valence band's edge.", "In HSE06, DD-r²SCAN, HISS and r²SCAN the carrier changes its orbital on the defect between the minima. The curves keep to one orbital, so barriers beyond that change are less sure.", "In HSE06, DD-r²SCAN, HISS and r²SCAN an atom moves by over 0.6 Å, so one straight vibration describes the change only roughly."]}, "run_times": ["HSE06 relaxation and search for lower electronic states in our DFT code, 3 runs (160 atoms): 16 to 31 s each on one H200.", "HSE06 in our DFT code: both charges' relaxations, the points of both curves, and the searches for lower electronic states, 3 runs (78 to 350 atoms): 108 to 975 s each on one H200.", "HSE06 relaxation of the perfect supercell, and band edges in the primitive cell, in our DFT code (160 atoms): 14 s on one H200.", "HSE06 electron–phonon couplings with the band edges in our DFT code, 2 runs (160 to 350 atoms): 101 to 488 s each on one H200.", "DD-r²SCAN in our DFT code: both charges' relaxations, the points of both curves, and the searches for lower electronic states (160 atoms): 379 s on one H200.", "DD-r²SCAN relaxation of the perfect supercell, and band edges in the primitive cell, in our DFT code (160 atoms): 20 s on one H200.", "HISS in our DFT code: both charges' relaxations, the points of both curves, and the searches for lower electronic states (160 atoms): 358 s on one H200.", "HISS relaxation of the perfect supercell, and band edges in the primitive cell, in our DFT code (160 atoms): 35 s on one H200.", "r²SCAN in our DFT code: both charges' relaxations, the points of both curves, and the searches for lower electronic states (160 atoms): 642 s on 32 vCPUs (AMD EPYC).", "r²SCAN relaxation of the perfect supercell, and band edges in the primitive cell, in our DFT code (160 atoms): 13 s on 32 vCPUs (AMD EPYC).", "HSE06 relaxation of the perfect supercell, and band edges in the primitive cell, in our DFT code, 2 runs (78 to 350 atoms): 12 to 18 s each on one H100.", "two points in the RPA on HSE06's orbitals in our DFT code, in the small cell, 2 runs (78 atoms): 89 to 130 s each on one H200."]}